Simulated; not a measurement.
{"formula": "Na2Se3", "space_group": "Pnma", "property": "point defect", "of": {"defect": "Na vacancy"}, "method": {"name": "r²SCAN supercell at one k-point, searched from several starting structures in PBEsol, corrected for its size, and set against HSE06's band edges", "program": "VASP 6.6.1, with our DFT code for the band edges and the permittivity, and pydefect 0.10.1 for the correction", "known_error": "This sort of defect wasn't checked systematically, but donors' levels deeper than 0.1 eV were 0.4 eV from measured ones on average, and anion vacancies' 0.6 eV, and localised holes were up to 0.8 eV too deep; formation energies were 0.5 eV off for Schottky and Frenkel pairs, nearly all in halides, and a like calculation of neutral oxygen vacancies was 0.8 eV off."}, "notes": ["Charges from +3 to −1 were calculated, in a supercell of 80 atoms whose images lie 11.9 Å apart. There, at one mean-value k-point, away from Γ, VASP relaxed eight defect structures with PBEsol, and then, with r²SCAN, the best at each charge that the defect held. A relaxation stops, often at its first step in the second functional, once it is predicted to gain under 4 meV more in the first or 8 meV in the second, and that gain is counted. One that runs out of steps may have up to 50 meV left. The size correction (after Kumagai and Oba) uses a static permittivity of 6.0 to 18.8 by axis."], "caution": "Some of these results are doubtful; see the notes after them.", "values": {"host_band_gap_eV": 1.4, "stable_charges": [0, -1], "further_charges_may_be_stable": true, "transition_levels": [{"charges": "0/-1", "above_valence_band_eV": 0.41, "below_conduction_band_eV": 0.99, "kind": "hole localised at the defect"}], "formation_energy_with_fermi_level_at_valence_band_top_eV": {"0": 0.65, "-1": 1.06}, "formation_energy_with_fermi_level_in_mid_gap_eV": 0.36, "growth_for_these_energies": {"favours_the_defect": "most", "chemical_potentials_from_elements_at_0_K_eV": {"Na": -1.95}, "in_equilibrium_with": ["solid NaSe₂ from the Materials Project"]}, "opposite_growth": {"chemical_potentials_from_elements_at_0_K_eV": {"Na": -1.92}, "in_equilibrium_with": ["solid Na₂Se₂ from the Materials Project"], "adds_to_formation_energy_eV": 0.02}, "unpaired_electrons": {"0": 1, "-1": 0}}, "structure": {"cell": {"a": 14.012, "b": 8.409, "c": 4.204}, "sites": [["Na", "8d", 0.1216, 0.0265, 0.2003], ["Se", "4c", 0.0204, 0.25, 0.647], ["Se", "4c", 0.2455, 0.25, 0.843], ["Se", "4c", 0.3813, 0.25, 0.197]], "relaxed_in": "r²SCAN", "starting_structure": "a guess, made by putting other elements into another crystal's structure, and relaxing or resizing it with learned potentials"}, "ground_state": {"method": "r²SCAN", "program": "our DFT code", "energy_above_hull_meV_per_atom": 0, "magnetic_order": "none"}, "notes_on_the_results": {"notes": ["Aligned by the mean electrostatic potential, HSE06's valence-band top lies 0.36 eV below r²SCAN's, and its conduction-band bottom 0.24 eV above r²SCAN's, whose gap is 0.79 eV with the supercell's settings. Unless it is said below, a deep level stays put while those edges move, so its depth changes by that edge's shift.", "At the level (0/−1) the hole is localised on and around one Se (one with 3 Na and 2 Se neighbours). Its energy is taken from the orbital that it empties, in the distorted cell with that orbital filled, since r²SCAN would spread it out, and moves with the valence-band top from r²SCAN to HSE06. In our tests holes that spread this far over their neighbours came out 0.2 to 0.3 eV too deep in a cell of the usual size. It isn't known whether the defect can turn positive, since no starting structure put a second hole into the first one's distortion.", "At a charge of −1, its 7 nearest Se (at first 2.97 to 3.31 Å away) move by up to 0.2 Å outwards and 0.1 Å inwards. At a charge of 0 the defect has the localised hole. 32% of its orbital is on one Se, with 39% in all on two more Se nearby. The first Se's 2 bonds to Se, of 2.40 Å, shorten by 0.07 Å, and its 3 bonds to Na, of 3.07 to 3.16 Å, lengthen by between 0.13 and 0.25 Å.", "The following capture's numbers are only for information, and aren't settled, since the carrier is loosely trapped, and in GaN such a one's emission came out 0.8 eV too low. At a charge of 0 the defect can capture an electron from the conduction-band bottom, which frees 0.99 eV. The atoms then move, by 3.1 amu^½ Å in mass-weighted distance, and give 0.32 eV to phonons, so the emission peaks at 0.66 eV. Of that relaxation, 0.12 eV is the correction for the cell's size, mostly for the ions' polarisation beyond it. The motion and its forces are only those within the cell. By the forces that set off that motion, the phonons' mean energy is 22 meV, and so the Huang–Rhys factor is 15. That makes the band 0.20 eV wide at half its height in the cold, and 0.31 eV at 300 K. The two states' parabolas cross 0.34 eV up, which is the classical barrier to capture without light. Any error in HSE06's gap passes into these energies.", "With the Fermi level less than 0.33 eV below the conduction-band bottom its energy is below zero, so it would form until it had pushed the Fermi level back.", "The remaining notes are on the crystal's structure and ground state.", "Learned potentials relaxed some other structures of this formula and put them higher, and DFT didn't calculate them, so one may still be lower.", "At its size, the gap in r²SCAN is typically 20 to 40% too narrow, by our tests, and can be under half the real one."]}, "run_times": {"this_property": ["Our DFT code, r²SCAN single point (20 atoms, 30 k-points): 29 s on 4 vCPUs (Intel Xeon).", "Our DFT code, HSE06 single point with band energies (20 atoms, 32 k-points, bands at 2 k-points): 2.7 min on 32 vCPUs (Intel Xeon).", "Our DFT code, r²SCAN single point with band energies (20 atoms, 42 k-points, bands at 4 k-points): 45 s on 4 vCPUs (Intel Xeon).", "Our DFT code, r²SCAN DFPT Γ-point phonons, permittivity and Born charges with their ground state (20 atoms, 48 k-points, further k-points of its own for the field's response): 3.3 min on 16 vCPUs (Intel Xeon).", "Our DFT code, r²SCAN DFPT Γ-point phonons with their ground state (20 atoms, 180 k-points): 4.6 min on 16 vCPUs (Intel Xeon).", "pydefect, finite-size charge corrections, 17 runs: 2 to 5 s each on 4 vCPUs, summing to 59 s.", "Its runs, timed or not, include those on the perfect crystal, and any on an element, but not those behind its hull of competing phases."]}}